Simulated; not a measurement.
{"formula": "CuTiF6", "space_group": "P-1", "property": "band gap and magnetic moments under pressure", "method": {"name": "r²SCAN, from cells of slightly less and more volume with the shape and atoms relaxed, at 0 K", "program": "dft", "known_error": "In our tests of r²SCAN on nine mostly stiff crystals without moments, the gap's dE/d ln V was on average 1.0 eV from the measured one and its dE/dP 7 meV per GPa, though a soft crystal's error per GPa can be many times that, and those tests say nothing of a magnet's slopes."}, "notes": ["The remaining notes are on the crystal's structure and ground state.", "r²SCAN can choose the wrong magnetic order, or give one to a crystal that really has none."], "caution": "Some of these results are doubtful; see the notes after them.", "values": {"gap_slope_with_pressure_meV_per_GPa": -26.3, "gap_slope_with_log_volume_eV": 0.5, "least_direct_gap_slope_with_log_volume_eV": 0.5, "log_moment_slope_with_log_volume": -0.03, "hydrostatic_bulk_modulus_GPa": 18.9}, "structure": {"cell": {"a": 4.99, "b": 5.098, "c": 5.292, "alpha": 62.46, "beta": 89.75, "gamma": 61.79}, "sites": [["Cu", "1a", 0, 0, 0], ["Ti", "1f", 0.5, 0, 0.5], ["F", "2i", 0.1445, 0.1122, 0.2495], ["F", "2i", 0.2476, 0.1194, 0.7429], ["F", "2i", 0.3985, 0.4529, 0.2724]], "relaxed_in": "r²SCAN", "starting_structure": "a calculated one from the Materials Project"}, "ground_state": {"method": "r²SCAN", "program": "dft", "energy_above_hull_meV_per_atom": 0, "band_gap_eV": 1.17, "magnetic_order": "antiferromagnetic"}, "notes_on_the_results": {"notes": ["With 2% less and more volume (steps of 0.02 in ln V), and the shape and atoms relaxed, in the same magnetic order, the pressure changes by +0.42 and −0.34 GPa, which is a bulk modulus of 18.9 GPa. Each 1% of volume changes a by 0.48%, b by 0.58% and c by 0.09%, and the angles too.", "The r²SCAN gap changes by −9 meV when squeezed and by +10 meV when stretched, so dE/d ln V is 0.50 eV and dE/dP is −26.3 meV per GPa.", "The gap stays direct, so the least direct gap has nearly the same slope.", "The integral of the spin density's size, which is 0.13 μB per atom, changes by +0.06% when squeezed and by −0.07% when stretched, so d ln m/d ln V is −0.03.", "A slope of under 1 eV in the volume is within the method's error, so even its sign is unsure.", "The remaining notes are on the crystal's structure and ground state.", "Learned potentials relaxed some other structures of this formula and put them higher, and DFT didn't calculate them, so one may still be lower.", "Without a U, the gap in r²SCAN of a compound with moments on an open d shell can be several times too narrow."]}, "run_times": {"this_property": ["r²SCAN relaxation in a fixed cell, 9 runs (16 atoms, 196 k-points, spin-polarised): from 36 s (2 steps) to 98 s (5 steps) on 16 vCPUs (AMD EPYC), summing to 9.7 min.", "r²SCAN single point with band energies, 3 runs (16 atoms, 196 k-points, bands at 90 k-points, spin-polarised): 23 to 61 s each on 16 vCPUs (AMD EPYC), summing to 1.9 min.", "Together these used 3.1 vCPU-hours."]}}